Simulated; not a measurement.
{"formula": "CsBaMnS4", "space_group": "P2_1/m", "property": "band gap", "method": {"name": "HSE06, without phonons or spin–orbit coupling", "program": "dft", "known_error": "In our tests on 44 magnetic insulators of 3d metals, HSE06 missed the measured gap, mostly an edge of absorption, by 0.7 eV on average, and was usually too wide."}, "notes": ["Coordinates of k are in the reciprocal axes of the conventional cell.", "The remaining notes are on the crystal's structure and ground state.", "r²SCAN+rVV10 can choose the wrong magnetic order, or give one to a crystal that really has none."], "values": {"band_gap_eV": 1.3, "gap_type": "direct", "valence_top_at": "zone-boundary point k = (0.5, 0, −0.5)", "conduction_bottom_at": "zone-boundary point k = (0.5, 0, −0.5)", "least_direct_gap_eV": 1.3}, "structure": {"cell": {"a": 6.478, "b": 6.774, "c": 9.806, "beta": 110.52}, "sites": [["Cs", "2e", 0.1522, 0.25, 0.4051], ["Ba", "2e", 0.2803, 0.25, 0.9749], ["Mn", "2e", 0.6582, 0.25, 0.7886], ["S", "2e", 0.8184, 0.25, 0.02], ["S", "2e", 0.881, 0.25, 0.6789], ["S", "4f", 0.4544, 0.0016, 0.739]], "relaxed_in": "r²SCAN+rVV10", "starting_structure": "a calculated one from the Alexandria database"}, "ground_state": {"method": "r²SCAN+rVV10", "program": "dft", "energy_above_hull_meV_per_atom": 61, "band_gap_eV": 0.71, "magnetic_order": "ferromagnetic"}, "notes_on_the_results": {"notes": ["Both edges belong to the majority spin."]}, "run_times": {"this_property": ["HSE06 single point with band energies (14 atoms, 24 k-points, bands at 5 k-points, spin-polarised): 23 s on 16 vCPUs (AMD EPYC)."]}}